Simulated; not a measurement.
{"formula": "Fe3Co", "space_group": "R-3m", "property": "magnetic moments under pressure", "method": {"name": "r²SCAN, from cells of slightly less and more volume with the shape and atoms relaxed, at 0 K", "program": "dft", "known_error": "In our tests of r²SCAN on three strongly magnetic metals, the net moment's fall with pressure was within 12% of the measured one in two of them, but three times too small in YFe₂, and in 29 crystals whose d ln m/d ln V was 1 or more, another meta-GGA found no magnetic order in half, and typically differed by a factor of two in the rest."}, "notes": ["The remaining notes are on the crystal's structure and ground state.", "r²SCAN puts the magnetic metals Cr, Fe and Co too low in energy beside many of their compounds, so one that has been made can seem unstable, most of all where that element is among its competing phases.", "r²SCAN can give a metal moments that are too large, or that the real one lacks, and can choose the wrong order."], "caution": "The crystal's structure or ground state is in some doubt; see the notes after the results.", "values": {"log_moment_slope_with_log_volume": 0.49, "hydrostatic_bulk_modulus_GPa": 190}, "structure": {"cell": {"a": 8.02, "c": 2.472}, "sites": [["Fe", "9d", 0.5, 0, 0.5], ["Co", "3b", 0, 0, 0.5]], "relaxed_in": "r²SCAN", "starting_structure": "a calculated one from the Alexandria database"}, "ground_state": {"method": "r²SCAN", "program": "dft", "energy_above_hull_meV_per_atom": 29, "magnetic_order": "ferromagnetic"}, "notes_on_the_results": {"notes": ["With 2% less and more volume (steps of 0.02 in ln V), and the shape and atoms relaxed, in the same magnetic order, the pressure changes by +3.96 and −3.65 GPa, which is a bulk modulus of 190 GPa. Each 1% of volume changes a by 0.31% and c by 0.37%.", "The integral of the spin density's size, which is 2.76 μB per atom, changes by −1.01% when squeezed and by +0.94% when stretched, so d ln m/d ln V is 0.49. The net moment changes by −0.075 and +0.066 μB per formula unit.", "The remaining notes are on the crystal's structure and ground state.", "Another structure of this formula, one from the Materials Project in space group P4/mmm, lies 23 meV per atom below the crystal."]}, "run_times": {"this_property": ["r²SCAN relaxation in a fixed cell, 7 runs (4 atoms, 5,488 k-points, spin-polarised, 1 step): 11 to 16 s each on 16 vCPUs (AMD EPYC), summing to 1.7 min."]}}